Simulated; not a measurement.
{"formula": "Ba2TiMoO6", "space_group": "I4/mmm", "property": "magnetic ground state among collinear orders", "method": {"name": "r²SCAN+U (U = 1.4 eV on Ti and 2.7 eV on Mo)", "program": "dft", "known_error": "On oxides and halides with a U in our tests, it told rightly whether a magnet has a net moment or is an antiferromagnet in 158 of 184, missed measured ordered moments by 0.3 μB on average, and gave an order to 10 of 11 that really have none. Its competing phases and elements may have used any of our builds. Put on one zero, their energies agreed within 0.13 meV per atom in nine of ten, but about one magnetic run in fifty ended in another state."}, "notes": ["The moments are spins alone, and a site's is that within a sphere whose radius is about 0.4 of its atom's shortest bond. That holds only a third to three quarters of a 4d or 5d ion's spin.", "The gap in r²SCAN+U may be too narrow, but a U on Mo or W can also open a gap in a crystal that is really a metal.", "With a U, an order of the d orbitals can distort a crystal far more than it really does."], "caution": "Some of these results are doubtful; see the notes after them.", "structure": {"cell": {"a": 5.681, "c": 8.179}, "sites": [["Ba", "4d", 0, 0.5, 0.25], ["Ti", "2a", 0, 0, 0], ["Mo", "2b", 0, 0, 0.5], ["O", "4e", 0, 0, 0.241], ["O", "8h", 0.2487, 0.2487, 0]], "relaxed_in": "r²SCAN+U (U = 1.4 eV on Ti and 2.7 eV on Mo)", "starting_structure": "a calculated one from the Open Quantum Materials Database"}, "values": {"magnetic_order": "antiferromagnetic", "kind_of_order_is_decided_in_this_method": true, "net_moment_μB_per_formula_unit": 0.0, "site_moments_μB": {"Mo": [1.05, -1.05]}, "list_of_orders": [{"order": "the ground state's order (spins opposed in 2/3 of the Mo–Mo pairs at 5.69 Å and 2/3 at 5.74 Å)", "energy_meV_per_magnetic_atom": -33}, {"order": "spins opposed in 2/3 of the Mo–Mo pairs at 5.69 Å and half at 5.74 Å", "energy_meV_per_magnetic_atom": -28}, {"order": "spins opposed in 1/3 of the Mo–Mo pairs at 5.69 Å and 5/6 at 5.74 Å", "energy_meV_per_magnetic_atom": -26}, {"order": "spins opposed in 2/3 of the Mo–Mo pairs at 5.69 Å and 1/3 at 5.74 Å", "energy_meV_per_magnetic_atom": -25}, {"order": "parallel spins", "energy_meV_per_magnetic_atom": 0}]}, "ground_state": {"method": "r²SCAN+U", "program": "dft", "energy_above_hull_meV_per_atom": 6}, "notes_on_the_results": {"notes": ["By their coarse meshes of k-points, the list's energies can be several meV off.", "The crystal's relaxation began in space group Fm-3m with 10 atoms in the primitive cell, and didn't keep that symmetry.", "Spins are parallel out to 5.68 Å, and opposed in all of the Mo–Mo pairs at 5.73 Å and in none at 8.03 Å. The spins form alternating (001) layers, 4.1 Å apart. In the usual cubic axes of the undistorted crystal, they are (100) layers.", "This is the lowest state found from seven collinear starts. The list's distances and energies, per Mo, are from rougher runs with fewer k-points, on the structure to which parallel spins first relaxed. With the two compared states relaxed and with the full k-points, this state lies 65 meV per Mo below parallel spins. The list leaves out further states, from −19.8 up. In the list, the state at 0 is a metal.", "Parallel spins gain 9.0 meV per Mo by a distortion that changes the crystal's symmetry, to which an opposed order led, and the comparison allows for that.", "The electrons with a U may settle in several states, and this is the lowest that a search found in this cell. The orbitals with a U have less symmetry than the starting structure, and the atoms were free to follow. A run that starts from free atoms' orbitals, with high parallel spins, ends instead in a metal. That lies 5 meV per atom above the lowest state that a search of the orbitals finds, with both on a starting guess that a learned potential had relaxed and DFT hadn't."]}}